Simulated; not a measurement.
{"material": "Cu on α-Ga₂O₃(0001)", "family": "contacts to zinc oxide and gallium oxide", "design": {"semiconductor": "alpha-Ga2O3", "face": "(0001)", "contact": "Cu"}, "name": "Cu on α-Ga₂O₃(0001)", "semiconductor": "alpha-Ga2O3", "semiconductor_face": "(0001)", "contact": "Cu", "contact_structure": "fcc", "contact_space_group": "Fm-3m", "spin": "none, so any magnetic order is left out", "terminating_element": null, "segregated_element": null, "method": "Periodic cells of alternating semiconductor and contact, each with two interfaces and its own orientation of the contact, which takes the strain. The learned potential PET-MAD chose each cell's endings and arrangement. Our DFT code then relaxed all but the semiconductor's middle in r²SCAN (PAW, 480 eV). A barrier joins r²SCAN's Fermi level to the bulk's HSE06 band edges through the electrostatic potential in that middle, with spin–orbit coupling in the valence edge. It and the interface energy are means of the cell's two interfaces. The interface energy is against the bulk semiconductor and the strained contact, whose strain energy is the learned potential's, at the chemical potentials given, which are in the middle of any range that is left free, and against the pure element for any added atoms. That with no reservoir has each cell at the potentials that favour it least, of those that the two crystals allow. A relaxation has settled once its forces are under 0.12 eV/Å and the next step promises under 0.03 eV, or once they are under 0.35 eV/Å and two steps have gained under 0.03 eV.", "check_against_measurements": {"summary": "This method failed its comparison with measurements on such contacts. Against published electron barriers of 28 contacts on ZnO and β-Ga₂O₃, it was 0.57 eV off (root mean square), and 0.28 eV too low on average. The difference between two contacts was 0.75 eV off, which is worse than the 0.25 eV of predicting none, as it makes barriers vary with the metal far more than measured ones do. Compounds and interface energies are unchecked. That comparison came before the search was made to favour stoichiometric faces, and a rerun of most of its cases was still worse than predicting none. The calculated gaps of ZnO and β-Ga₂O₃ are only 2.50 and 4.19 eV, against a measured 3.35 (as quoted in Allen's thesis, University of Canterbury, 2008) and 4.88 (as quoted by Mock et al., Physical Review B 96, 245205, 2017), so hole barriers are probably too low. So these values are this method's, and aren't known to be a real contact's.", "properties": {}}, "notes": ["every interface is clean and at 0 K; the search lets the outer 3 to 4 Å of each crystal mix, which for a reactive metal can take up most or all of the contact, as that may be only 11 Å thick", "the search is short and can miss the lowest arrangement, and the barriers have no image lowering or band bending", "the k-mesh is shifted to leave out the zone's centre, so states at a band's very edge aren't sampled; a negative barrier means that the Fermi level lies in the band, and its size is rough", "VASP supplied the band edges' small steps from the k-mesh to the true extrema, and the spin–orbit shift", "in choosing the cells, any more or less O than a stoichiometric face has was priced at whichever end of the semiconductor's range of chemical potentials favours it least"], "electron_barrier_eV": 1.65, "hole_barrier_eV": 2.98, "hse06_band_gap_eV": 4.62, "interface_energy_J_per_m2": 1.81, "interface_energy_with_no_reservoir_J_per_m2": 1.81, "values_are": "means over the cells", "cells_without_a_result": 0, "barrier_standard_error_eV": 0.14, "barrier_standard_error_is": "from the 0.27 eV by which such a contact's cells usually scatter", "chemical_potentials_against_the_elements_eV": {"Ga": -2.59, "O": -1.72, "Cu": 0.0}, "cells": [{"contact_face": "(311)", "contact_strains_percent": [2.9, -1.5], "area_angstrom2": 43.0, "formula": "Cu48Ga36O54", "electron_barrier_eV": 1.6, "hole_barrier_eV": 3.02, "interface_energy_J_per_m2": 1.67, "k_mesh": [6, 4, 1], "largest_force_eV_per_angstrom": 0.037, "relaxation_settled": true, "thickest_mixed_layer_angstrom": 0.0, "contact_atoms": 48, "contact_atoms_over_3.6_angstrom_from_the_semiconductors": 32, "structure_from_the_learned_potential": {"lattice_angstrom": [[4.984, 0.0, 0.0], [0.0, 8.633, 0.0], [1.252, -1.665, 33.688]], "species": ["Cu", "Cu", "Cu", "Cu", "Cu", "Cu", "Cu", "Cu", "Cu", "Cu", "Cu", "Cu", "Cu", "Cu", "Cu", "Cu", "Ga", "Ga", "O", "O", "O", "O", "O", "O", "Ga", "Ga", "Ga", "Ga", "O", "O", "O", "O", "O", "O", "Ga", "Ga", "Ga", "Ga", "O", "O", "O", "O", "O", "O", "Ga", "Ga", "Ga", "Ga", "O", "O", "O", "O", "O", "O", "Ga", "Ga", "Ga", "Ga", "O", "O", "O", "O", "O", "O", "Ga", "Ga", "Ga", "Ga", "O", "O", "O", "O", "O", "O", "Ga", "Ga", "Ga", "Ga", "O", "O", "O", "O", "O", "O", "Ga", "Ga", "Ga", "Ga", "O", "O", "O", "O", "O", "O", "Ga", "Ga", "Ga", "Ga", "O", "O", "O", "O", "O", "O", "Ga", "Ga", "Cu", "Cu", "Cu", "Cu", "Cu", "Cu", "Cu", "Cu", "Cu", "Cu", "Cu", "Cu", "Cu", "Cu", "Cu", "Cu", "Cu", "Cu", "Cu", "Cu", "Cu", "Cu", "Cu", "Cu", "Cu", "Cu", "Cu", "Cu", "Cu", "Cu", "Cu", "Cu"], "cartesian_positions_angstrom": [[2.029, 6.746, -14.189], [0.848, 2.426, -14.178], [4.514, 6.742, -14.168], [3.337, 2.437, -14.15], [0.755, 4.788, -13.092], [2.12, 0.484, -13.074], [4.605, 0.466, -13.069], [3.251, 4.784, -13.063], [0.758, 7.12, -12.042], [4.635, 2.813, -12.016], [3.238, 7.148, -12.01], [2.108, 2.821, -11.985], [1.867, 5.157, -10.992], [1.003, 0.753, -10.948], [3.484, 0.855, -10.94], [4.367, 5.133, -10.916], [2.538, 7.202, -9.613], [0.044, 2.85, -9.595], [1.614, 0.1, -9.069], [1.605, 5.683, -9.025], [4.035, 1.358, -9.016], [4.183, 4.4, -8.995], [1.751, 2.804, -8.94], [4.237, 7.095, -8.931], [2.501, 4.296, -8.042], [4.962, 8.599, -8.041], [2.47, 1.445, -7.695], [4.981, 5.746, -7.685], [0.762, 1.301, -6.748], [3.423, 0.017, -6.752], [0.764, 7.288, -6.748], [3.258, 2.97, -6.742], [0.955, 4.336, -6.736], [3.269, 5.617, -6.727], [0.002, 2.876, -5.903], [2.493, 7.188, -5.904], [4.987, 0.002, -5.28], [2.495, 4.318, -5.28], [1.736, 8.502, -4.486], [4.23, 1.568, -4.487], [1.513, 2.876, -4.494], [4.229, 4.183, -4.482], [1.739, 5.886, -4.482], [4.006, 7.194, -4.496], [2.492, 1.439, -3.657], [0.0, 5.755, -3.657], [0.0, 2.878, -3.064], [2.492, 7.194, -3.064], [0.757, 4.445, -2.24], [3.249, 2.75, -2.24], [0.979, 1.439, -2.24], [3.249, 0.128, -2.24], [0.757, 7.066, -2.24], [3.471, 5.755, -2.24], [2.492, 4.316, -1.417], [0.0, 0.0, -1.417], [2.492, 1.439, -0.823], [0.0, 5.755, -0.823], [4.228, 1.311, 0.0], [1.736, 3.006, 0.0], [4.005, 4.316, 0.0], [1.736, 5.627, 0.0], [4.228, 7.322, 0.0], [1.513, 8.633, 0.0], [0.0, 2.878, 0.823], [2.492, 7.194, 0.823], [2.492, 4.316, 1.417], [4.984, 8.633, 1.417], [3.249, 5.884, 2.24], [0.757, 4.188, 2.24], [3.471, 2.878, 2.24], [0.757, 1.567, 2.24], [3.249, 8.505, 2.24], [0.979, 7.194, 2.24], [0.0, 5.755, 3.064], [2.492, 1.439, 3.064], [0.0, 2.878, 3.657], [2.492, 7.194, 3.657], [1.738, 2.749, 4.489], [4.229, 4.448, 4.487], [1.515, 5.754, 4.496], [4.231, 7.063, 4.483], [1.736, 0.134, 4.482], [4.006, 1.44, 4.494], [2.496, 4.314, 5.28], [4.987, 8.63, 5.28], [0.002, 5.761, 5.904], [2.494, 1.441, 5.902], [0.776, 7.332, 6.729], [3.448, 8.613, 6.736], [0.765, 1.348, 6.742], [3.256, 5.662, 6.748], [0.932, 4.299, 6.752], [3.253, 3.015, 6.75], [2.489, 7.204, 7.685], [4.962, 2.872, 7.696], [2.47, 4.352, 8.041], [0.01, 0.02, 8.041], [1.744, 5.856, 8.93], [4.244, 1.513, 8.941], [1.691, 8.55, 8.997], [1.543, 2.961, 9.016], [4.098, 7.268, 9.022], [4.106, 4.218, 9.07], [2.536, 1.469, 9.59], [0.045, 5.748, 9.611], [1.879, 7.814, 10.916], [0.993, 3.458, 10.94], [3.496, 3.564, 10.951], [4.363, 7.794, 10.992], [4.605, 1.498, 11.982], [0.749, 5.8, 12.005], [2.148, 1.502, 12.013], [3.254, 5.83, 12.038], [0.765, 8.167, 13.06], [2.117, 3.852, 13.068], [4.616, 3.833, 13.074], [3.252, 8.163, 13.092], [0.85, 1.881, 14.146], [2.026, 6.208, 14.164], [3.345, 1.89, 14.175], [4.526, 6.203, 14.185], [0.827, 4.247, 15.224], [3.319, 4.246, 15.227], [2.052, 8.571, 15.23], [4.55, 8.562, 15.233], [2.072, 2.3, 16.303], [4.571, 2.3, 16.308], [3.297, 6.62, 16.316], [0.81, 6.62, 16.314], [3.324, 0.353, 17.374], [0.827, 0.352, 17.383], [4.548, 4.667, 17.371], [2.051, 4.665, 17.368], [4.567, 7.038, 18.461], [2.074, 7.039, 18.461], [0.808, 2.715, 18.458], [3.303, 2.723, 18.449]]}, "structure_relaxed_in_r2scan": {"lattice_angstrom": [[4.984, 0.0, 0.0], [0.0, 8.633, 0.0], [1.248, -1.666, 33.684]], "species": ["Cu", "Cu", "Cu", "Cu", "Cu", "Cu", "Cu", "Cu", "Cu", "Cu", "Cu", "Cu", "Cu", "Cu", "Cu", "Cu", "Ga", "Ga", "O", "O", "O", "O", "O", "O", "Ga", "Ga", "Ga", "Ga", "O", "O", "O", "O", "O", "O", "Ga", "Ga", "Ga", "Ga", "O", "O", "O", "O", "O", "O", "Ga", "Ga", "Ga", "Ga", "O", "O", "O", "O", "O", "O", "Ga", "Ga", "Ga", "Ga", "O", "O", "O", "O", "O", "O", "Ga", "Ga", "Ga", "Ga", "O", "O", "O", "O", "O", "O", "Ga", "Ga", "Ga", "Ga", "O", "O", "O", "O", "O", "O", "Ga", "Ga", "Ga", "Ga", "O", "O", "O", "O", "O", "O", "Ga", "Ga", "Ga", "Ga", "O", "O", "O", "O", "O", "O", "Ga", "Ga", "Cu", "Cu", "Cu", "Cu", "Cu", "Cu", "Cu", "Cu", "Cu", "Cu", "Cu", "Cu", "Cu", "Cu", "Cu", "Cu", "Cu", "Cu", "Cu", "Cu", "Cu", "Cu", "Cu", "Cu", "Cu", "Cu", "Cu", "Cu", "Cu", "Cu", "Cu", "Cu"], "cartesian_positions_angstrom": [[2.029, 6.738, -14.185], [0.853, 2.421, -14.176], [4.518, 6.741, -14.156], [3.342, 2.431, -14.147], [0.76, 4.777, -13.083], [2.126, 0.473, -13.072], [4.608, 0.458, -13.06], [3.253, 4.777, -13.059], [0.763, 7.114, -12.029], [4.638, 2.804, -12.016], [3.245, 7.144, -11.999], [2.109, 2.81, -11.984], [1.866, 5.14, -10.985], [1.014, 0.748, -10.946], [3.493, 0.861, -10.936], [4.369, 5.133, -10.92], [2.533, 7.21, -9.623], [0.04, 2.844, -9.607], [1.604, 0.104, -9.043], [1.605, 5.686, -9.006], [4.025, 1.354, -8.99], [4.18, 4.405, -8.989], [1.737, 2.812, -8.9], [4.222, 7.101, -8.894], [2.504, 4.3, -8.032], [4.956, 8.602, -8.027], [2.465, 1.445, -7.694], [4.983, 5.747, -7.69], [0.761, 1.302, -6.725], [3.422, 0.022, -6.726], [0.764, 7.287, -6.728], [3.253, 2.972, -6.722], [0.954, 4.34, -6.717], [3.271, 5.615, -6.711], [0.001, 2.878, -5.902], [2.495, 7.187, -5.903], [4.989, 0.002, -5.279], [2.495, 4.319, -5.281], [1.735, 8.502, -4.474], [4.231, 1.565, -4.474], [1.513, 2.877, -4.485], [4.227, 4.184, -4.47], [1.74, 5.885, -4.472], [4.007, 7.197, -4.484], [2.492, 1.439, -3.657], [0.0, 5.755, -3.657], [0.0, 2.878, -3.064], [2.492, 7.194, -3.064], [0.757, 4.445, -2.24], [3.249, 2.75, -2.24], [0.979, 1.439, -2.24], [3.249, 0.128, -2.24], [0.757, 7.066, -2.24], [3.471, 5.755, -2.24], [2.492, 4.316, -1.417], [0.0, 0.0, -1.417], [2.492, 1.439, -0.823], [0.0, 5.755, -0.823], [4.228, 1.311, 0.0], [1.736, 3.006, 0.0], [4.005, 4.316, 0.0], [1.736, 5.627, 0.0], [4.228, 7.322, 0.0], [1.513, 8.633, 0.0], [0.0, 2.878, 0.823], [2.492, 7.194, 0.823], [2.492, 4.316, 1.417], [4.984, 8.633, 1.417], [3.249, 5.884, 2.24], [0.757, 4.188, 2.24], [3.471, 2.878, 2.24], [0.757, 1.567, 2.24], [3.249, 8.505, 2.24], [0.979, 7.194, 2.24], [0.0, 5.755, 3.064], [2.492, 1.439, 3.064], [0.0, 2.878, 3.657], [2.492, 7.194, 3.657], [1.74, 2.751, 4.475], [4.228, 4.448, 4.474], [1.515, 5.753, 4.484], [4.232, 7.065, 4.471], [1.736, 0.133, 4.471], [4.006, 1.439, 4.484], [2.497, 4.314, 5.279], [4.988, 8.631, 5.281], [0.004, 5.763, 5.903], [2.494, 1.44, 5.903], [0.779, 7.335, 6.71], [3.448, 8.61, 6.716], [0.763, 1.346, 6.724], [3.258, 5.664, 6.727], [0.932, 4.295, 6.728], [3.255, 3.015, 6.727], [2.492, 7.203, 7.689], [4.959, 2.873, 7.696], [2.466, 4.349, 8.028], [0.013, 0.017, 8.033], [1.733, 5.85, 8.891], [4.232, 1.506, 8.905], [1.691, 8.546, 8.984], [1.536, 2.964, 8.998], [4.098, 7.266, 9.01], [4.1, 4.214, 9.042], [2.533, 1.47, 9.606], [0.046, 5.741, 9.623], [1.874, 7.806, 10.916], [0.996, 3.452, 10.942], [3.501, 3.564, 10.945], [4.357, 7.805, 10.99], [4.596, 1.503, 11.981], [0.748, 5.805, 11.998], [2.139, 1.504, 12.016], [3.251, 5.832, 12.03], [0.764, 8.171, 13.056], [2.117, 3.857, 13.064], [4.612, 3.842, 13.069], [3.247, 8.168, 13.087], [0.847, 1.884, 14.144], [2.024, 6.206, 14.157], [3.346, 1.892, 14.176], [4.523, 6.208, 14.183], [0.822, 4.247, 15.213], [3.317, 4.246, 15.223], [2.052, 8.568, 15.225], [4.55, 8.562, 15.223], [2.072, 2.299, 16.3], [4.574, 2.3, 16.311], [3.291, 6.617, 16.314], [0.806, 6.618, 16.311], [3.327, 0.35, 17.373], [0.828, 0.349, 17.38], [4.545, 4.666, 17.373], [2.044, 4.662, 17.368], [4.565, 7.033, 18.462], [2.071, 7.036, 18.468], [0.809, 2.713, 18.466], [3.302, 2.718, 18.452]]}}, {"contact_face": "(311)", "contact_strains_percent": [2.9, -1.5], "area_angstrom2": 43.0, "formula": "Cu48Ga36O54", "electron_barrier_eV": 1.61, "hole_barrier_eV": 3.01, "interface_energy_J_per_m2": 1.66, "k_mesh": [6, 4, 1], "largest_force_eV_per_angstrom": 0.052, "relaxation_settled": true, "thickest_mixed_layer_angstrom": 0.0, "contact_atoms": 48, "contact_atoms_over_3.6_angstrom_from_the_semiconductors": 32, "structure_from_the_learned_potential": {"lattice_angstrom": [[4.984, 0.0, 0.0], [0.0, 8.633, 0.0], [-1.246, -1.548, 33.681]], "species": ["Cu", "Cu", "Cu", "Cu", "Cu", "Cu", "Cu", "Cu", "Cu", "Cu", "Cu", "Cu", "Cu", "Cu", "Cu", "Cu", "Ga", "Ga", "O", "O", "O", "O", "O", "O", "Ga", "Ga", "Ga", "Ga", "O", "O", "O", "O", "O", "O", "Ga", "Ga", "Ga", "Ga", "O", "O", "O", "O", "O", "O", "Ga", "Ga", "Ga", "Ga", "O", "O", "O", "O", "O", "O", "Ga", "Ga", "Ga", "Ga", "O", "O", "O", "O", "O", "O", "Ga", "Ga", "Ga", "Ga", "O", "O", "O", "O", "O", "O", "Ga", "Ga", "Ga", "Ga", "O", "O", "O", "O", "O", "O", "Ga", "Ga", "Ga", "Ga", "O", "O", "O", "O", "O", "O", "Ga", "Ga", "Ga", "Ga", "O", "O", "O", "O", "O", "O", "Ga", "Ga", "Cu", "Cu", "Cu", "Cu", "Cu", "Cu", "Cu", "Cu", "Cu", "Cu", "Cu", "Cu", "Cu", "Cu", "Cu", "Cu", "Cu", "Cu", "Cu", "Cu", "Cu", "Cu", "Cu", "Cu", "Cu", "Cu", "Cu", "Cu", "Cu", "Cu", "Cu", "Cu"], "cartesian_positions_angstrom": [[3.359, 7.817, -14.181], [4.533, 3.488, -14.18], [0.859, 7.811, -14.15], [2.037, 3.502, -14.152], [0.757, 5.454, -13.082], [2.136, 1.153, -13.072], [3.272, 5.45, -13.068], [4.624, 1.12, -13.058], [2.163, 7.435, -12.035], [3.272, 3.135, -12.014], [0.756, 3.089, -11.998], [4.62, 7.416, -11.984], [1.87, 5.139, -10.993], [1.026, 0.737, -10.948], [3.491, 0.85, -10.936], [4.376, 5.106, -10.907], [0.055, 2.852, -9.615], [2.534, 7.204, -9.609], [1.617, 0.1, -9.046], [4.048, 1.36, -9.037], [1.611, 5.676, -9.026], [4.184, 4.394, -8.993], [4.245, 7.094, -8.964], [1.748, 2.797, -8.913], [4.957, 8.598, -8.046], [2.504, 4.292, -8.037], [2.466, 1.443, -7.691], [0.001, 5.744, -7.69], [3.423, 0.013, -6.762], [0.762, 7.284, -6.753], [0.756, 1.297, -6.739], [3.258, 2.967, -6.736], [3.272, 5.621, -6.734], [0.958, 4.339, -6.729], [0.003, 2.876, -5.902], [2.493, 7.186, -5.904], [4.99, 0.004, -5.281], [2.494, 4.318, -5.278], [1.739, 8.5, -4.487], [4.229, 1.566, -4.484], [1.512, 2.875, -4.492], [4.228, 4.184, -4.48], [1.74, 5.887, -4.482], [4.008, 7.196, -4.498], [2.492, 1.439, -3.657], [0.0, 5.755, -3.657], [0.0, 2.878, -3.064], [2.492, 7.194, -3.064], [0.757, 4.445, -2.24], [3.249, 2.75, -2.24], [0.979, 1.439, -2.24], [3.249, 0.128, -2.24], [0.757, 7.066, -2.24], [3.471, 5.755, -2.24], [2.492, 4.316, -1.417], [0.0, 0.0, -1.417], [2.492, 1.439, -0.823], [0.0, 5.755, -0.823], [4.228, 1.311, 0.0], [1.736, 3.006, 0.0], [4.005, 4.316, 0.0], [1.736, 5.627, 0.0], [4.228, 7.322, 0.0], [1.513, 8.633, 0.0], [0.0, 2.878, 0.823], [2.492, 7.194, 0.823], [2.492, 4.316, 1.417], [4.984, 8.633, 1.417], [3.249, 5.884, 2.24], [0.757, 4.188, 2.24], [3.471, 2.878, 2.24], [0.757, 1.567, 2.24], [3.249, 8.505, 2.24], [0.979, 7.194, 2.24], [0.0, 5.755, 3.064], [2.492, 1.439, 3.064], [0.0, 2.878, 3.657], [2.492, 7.194, 3.657], [1.737, 2.751, 4.486], [4.231, 4.449, 4.488], [1.516, 5.753, 4.498], [4.232, 7.063, 4.482], [1.736, 0.133, 4.481], [4.004, 1.442, 4.493], [2.497, 4.313, 5.281], [4.986, 8.632, 5.279], [-0.0, 5.764, 5.904], [2.494, 1.441, 5.903], [3.45, 8.612, 6.729], [0.78, 7.33, 6.735], [3.249, 3.02, 6.739], [0.764, 1.35, 6.736], [3.254, 5.666, 6.754], [0.929, 4.304, 6.762], [2.493, 7.206, 7.691], [4.958, 2.875, 7.692], [0.012, 0.024, 8.036], [2.465, 4.352, 8.045], [4.24, 1.52, 8.912], [1.753, 5.856, 8.964], [1.69, 8.557, 8.996], [4.101, 7.274, 9.023], [1.556, 2.957, 9.036], [4.108, 4.218, 9.047], [0.041, 5.748, 9.603], [2.548, 1.465, 9.612], [1.881, 7.84, 10.909], [0.998, 3.462, 10.936], [3.516, 3.578, 10.95], [4.36, 7.805, 10.995], [2.13, 5.534, 11.98], [3.247, 1.226, 11.993], [0.778, 1.18, 12.012], [4.657, 5.512, 12.032], [2.132, 3.197, 13.059], [0.779, 7.499, 13.069], [4.628, 3.164, 13.071], [3.247, 7.496, 13.084], [4.528, 0.817, 14.15], [3.352, 5.14, 14.15], [2.04, 0.83, 14.178], [0.868, 5.133, 14.179], [0.837, 2.778, 15.226], [3.328, 2.778, 15.221], [4.557, 7.09, 15.22], [2.06, 7.098, 15.237], [4.576, 4.725, 16.304], [2.088, 4.726, 16.312], [3.311, 0.41, 16.306], [0.812, 0.408, 16.312], [3.336, 6.678, 17.367], [0.835, 6.676, 17.38], [2.059, 2.359, 17.37], [4.556, 2.362, 17.373], [2.085, -0.009, 18.453], [4.574, -0.008, 18.461], [0.818, 4.312, 18.459], [3.309, 4.304, 18.447]]}, "structure_relaxed_in_r2scan": {"lattice_angstrom": [[4.984, 0.0, 0.0], [0.0, 8.633, 0.0], [-1.252, -1.527, 33.67]], "species": ["Cu", "Cu", "Cu", "Cu", "Cu", "Cu", "Cu", "Cu", "Cu", "Cu", "Cu", "Cu", "Cu", "Cu", "Cu", "Cu", "Ga", "Ga", "O", "O", "O", "O", "O", "O", "Ga", "Ga", "Ga", "Ga", "O", "O", "O", "O", "O", "O", "Ga", "Ga", "Ga", "Ga", "O", "O", "O", "O", "O", "O", "Ga", "Ga", "Ga", "Ga", "O", "O", "O", "O", "O", "O", "Ga", "Ga", "Ga", "Ga", "O", "O", "O", "O", "O", "O", "Ga", "Ga", "Ga", "Ga", "O", "O", "O", "O", "O", "O", "Ga", "Ga", "Ga", "Ga", "O", "O", "O", "O", "O", "O", "Ga", "Ga", "Ga", "Ga", "O", "O", "O", "O", "O", "O", "Ga", "Ga", "Ga", "Ga", "O", "O", "O", "O", "O", "O", "Ga", "Ga", "Cu", "Cu", "Cu", "Cu", "Cu", "Cu", "Cu", "Cu", "Cu", "Cu", "Cu", "Cu", "Cu", "Cu", "Cu", "Cu", "Cu", "Cu", "Cu", "Cu", "Cu", "Cu", "Cu", "Cu", "Cu", "Cu", "Cu", "Cu", "Cu", "Cu", "Cu", "Cu"], "cartesian_positions_angstrom": [[3.363, 7.803, -14.174], [4.536, 3.479, -14.173], [0.86, 7.8, -14.142], [2.039, 3.484, -14.141], [0.76, 5.446, -13.072], [2.137, 1.141, -13.064], [3.272, 5.44, -13.061], [4.621, 1.114, -13.051], [2.155, 7.419, -12.03], [3.273, 3.117, -12.005], [0.76, 3.076, -11.987], [4.612, 7.404, -11.974], [1.874, 5.109, -10.985], [1.021, 0.716, -10.949], [3.492, 0.83, -10.928], [4.378, 5.095, -10.909], [0.049, 2.848, -9.622], [2.532, 7.209, -9.616], [1.611, 0.108, -9.021], [4.035, 1.36, -9.012], [1.61, 5.681, -9.004], [4.181, 4.399, -8.981], [4.236, 7.102, -8.923], [1.731, 2.807, -8.873], [4.954, 8.605, -8.031], [2.504, 4.298, -8.025], [2.462, 1.444, -7.69], [0.003, 5.748, -7.693], [3.422, 0.019, -6.738], [0.761, 7.286, -6.73], [0.757, 1.299, -6.716], [3.257, 2.97, -6.718], [3.275, 5.62, -6.714], [0.955, 4.346, -6.708], [0.003, 2.879, -5.902], [2.494, 7.187, -5.904], [4.989, 0.004, -5.279], [2.495, 4.318, -5.279], [1.737, 8.502, -4.476], [4.23, 1.565, -4.473], [1.513, 2.877, -4.482], [4.227, 4.185, -4.47], [1.741, 5.885, -4.471], [4.008, 7.198, -4.486], [2.492, 1.439, -3.657], [0.0, 5.755, -3.657], [0.0, 2.878, -3.064], [2.492, 7.194, -3.064], [0.757, 4.445, -2.24], [3.249, 2.75, -2.24], [0.979, 1.439, -2.24], [3.249, 0.128, -2.24], [0.757, 7.066, -2.24], [3.471, 5.755, -2.24], [2.492, 4.316, -1.417], [0.0, 0.0, -1.417], [2.492, 1.439, -0.823], [0.0, 5.755, -0.823], [4.228, 1.311, 0.0], [1.736, 3.006, 0.0], [4.005, 4.316, 0.0], [1.736, 5.627, 0.0], [4.228, 7.322, 0.0], [1.513, 8.633, 0.0], [0.0, 2.878, 0.823], [2.492, 7.194, 0.823], [2.492, 4.316, 1.417], [4.984, 8.633, 1.417], [3.249, 5.884, 2.24], [0.757, 4.188, 2.24], [3.471, 2.878, 2.24], [0.757, 1.567, 2.24], [3.249, 8.505, 2.24], [0.979, 7.194, 2.24], [0.0, 5.755, 3.064], [2.492, 1.439, 3.064], [0.0, 2.878, 3.657], [2.492, 7.194, 3.657], [1.737, 2.751, 4.474], [4.228, 4.448, 4.476], [1.515, 5.752, 4.487], [4.233, 7.065, 4.472], [1.735, 0.132, 4.471], [4.005, 1.438, 4.482], [2.497, 4.312, 5.279], [4.987, 8.631, 5.28], [0.001, 5.763, 5.904], [2.495, 1.437, 5.902], [3.448, 8.603, 6.71], [0.78, 7.33, 6.716], [3.247, 3.018, 6.717], [0.765, 1.347, 6.72], [3.253, 5.664, 6.73], [0.93, 4.298, 6.738], [2.495, 7.202, 7.692], [4.953, 2.872, 7.691], [0.012, 0.019, 8.029], [2.462, 4.346, 8.031], [4.222, 1.51, 8.876], [1.744, 5.849, 8.921], [1.69, 8.551, 8.98], [4.103, 7.269, 9.011], [1.541, 2.959, 9.016], [4.104, 4.208, 9.017], [0.043, 5.737, 9.616], [2.54, 1.469, 9.623], [1.886, 7.844, 10.906], [1.007, 3.479, 10.935], [3.519, 3.595, 10.946], [4.368, 7.831, 10.992], [2.126, 5.538, 11.979], [3.256, 1.235, 11.988], [0.784, 1.192, 12.002], [4.654, 5.521, 12.03], [2.134, 3.196, 13.057], [0.784, 7.503, 13.06], [4.627, 3.168, 13.063], [3.248, 7.498, 13.078], [4.532, 0.825, 14.14], [3.354, 5.145, 14.146], [2.039, 0.831, 14.176], [0.868, 5.138, 14.174], [0.837, 2.785, 15.212], [3.329, 2.783, 15.214], [4.561, 7.098, 15.205], [2.062, 7.101, 15.228], [4.578, 4.731, 16.3], [2.09, 4.731, 16.307], [3.31, 0.416, 16.298], [0.807, 0.413, 16.308], [3.338, 6.685, 17.36], [0.835, 6.684, 17.377], [2.054, 2.366, 17.366], [4.555, 2.368, 17.368], [2.081, -0.002, 18.45], [4.568, -0.002, 18.466], [0.817, 4.318, 18.459], [3.309, 4.313, 18.451]]}}, {"contact_face": "(111)", "contact_strains_percent": [-1.5, -1.5], "area_angstrom2": 43.0, "formula": "Cu58Ga36O54", "electron_barrier_eV": 1.71, "hole_barrier_eV": 2.92, "interface_energy_J_per_m2": 1.93, "k_mesh": [6, 4, 1], "largest_force_eV_per_angstrom": 0.079, "relaxation_settled": true, "thickest_mixed_layer_angstrom": 0.0, "contact_atoms": 58, "contact_atoms_over_3.6_angstrom_from_the_semiconductors": 40, "structure_from_the_learned_potential": {"lattice_angstrom": [[4.984, 0.0, 0.0], [0.0, 8.633, 0.0], [1.201, -3.55, 36.189]], "species": ["Cu", "Cu", "Cu", "Cu", "Cu", "Cu", "Cu", "Cu", "Cu", "Cu", "Cu", "Cu", "Cu", "Cu", "Cu", "Cu", "Cu", "Cu", "Ga", "Ga", "O", "O", "O", "O", "O", "O", "Ga", "Ga", "Ga", "Ga", "O", "O", "O", "O", "O", "O", "Ga", "Ga", "Ga", "Ga", "O", "O", "O", "O", "O", "O", "Ga", "Ga", "Ga", "Ga", "O", "O", "O", "O", "O", "O", "Ga", "Ga", "Ga", "Ga", "O", "O", "O", "O", "O", "O", "Ga", "Ga", "Ga", "Ga", "O", "O", "O", "O", "O", "O", "Ga", "Ga", "Ga", "Ga", "O", "O", "O", "O", "O", "O", "Ga", "Ga", "Ga", "Ga", "O", "O", "O", "O", "O", "O", "Ga", "Ga", "Ga", "Ga", "O", "O", "O", "O", "O", "O", "Ga", "Ga", "Cu", "Cu", "Cu", "Cu", "Cu", "Cu", "Cu", "Cu", "Cu", "Cu", "Cu", "Cu", "Cu", "Cu", "Cu", "Cu", "Cu", "Cu", "Cu", "Cu", "Cu", "Cu", "Cu", "Cu", "Cu", "Cu", "Cu", "Cu", "Cu", "Cu", "Cu", "Cu", "Cu", "Cu", "Cu", "Cu", "Cu", "Cu", "Cu", "Cu"], "cartesian_positions_angstrom": [[1.253, 2.139, -14.354], [0.012, 8.609, -14.347], [2.504, 4.293, -14.347], [3.744, 6.456, -14.354], [1.27, 6.453, -14.348], [2.506, 8.598, -14.348], [0.014, 4.281, -14.348], [3.763, 2.136, -14.347], [1.244, 0.704, -12.293], [0.024, 7.185, -12.293], [2.518, 2.868, -12.292], [3.737, 5.02, -12.292], [1.26, 5.001, -12.281], [3.751, 0.685, -12.28], [2.504, 7.173, -12.154], [0.014, 2.857, -12.154], [2.485, 1.432, -10.377], [-0.003, 5.748, -10.377], [2.493, 7.193, -9.685], [4.984, 2.876, -9.685], [1.704, 0.098, -8.98], [4.047, 1.424, -8.98], [4.22, 7.107, -8.981], [4.196, 4.414, -8.98], [1.728, 2.79, -8.981], [1.556, 5.74, -8.98], [4.984, -0.002, -8.113], [2.492, 4.315, -8.112], [2.492, 1.439, -7.582], [0.0, 5.755, -7.582], [0.754, 7.313, -6.734], [3.465, 0.006, -6.735], [0.973, 4.323, -6.734], [3.247, 2.996, -6.735], [0.767, 1.312, -6.734], [3.259, 5.629, -6.734], [0.001, 2.877, -5.898], [2.492, 7.194, -5.898], [4.984, -0.0, -5.294], [2.492, 4.316, -5.294], [1.736, 8.504, -4.488], [4.228, 1.568, -4.487], [1.513, 2.876, -4.488], [4.23, 4.187, -4.488], [1.736, 5.885, -4.488], [4.005, 7.193, -4.488], [2.492, 1.439, -3.657], [0.0, 5.755, -3.657], [0.0, 2.878, -3.064], [2.492, 7.194, -3.064], [0.757, 4.445, -2.24], [3.249, 2.75, -2.24], [0.979, 1.439, -2.24], [3.249, 0.128, -2.24], [0.757, 7.066, -2.24], [3.471, 5.755, -2.24], [2.492, 4.316, -1.417], [0.0, 0.0, -1.417], [2.492, 1.439, -0.823], [0.0, 5.755, -0.823], [4.228, 1.311, 0.0], [1.736, 3.006, 0.0], [4.005, 4.316, 0.0], [1.736, 5.627, 0.0], [4.228, 7.322, 0.0], [1.513, 8.633, 0.0], [0.0, 2.878, 0.823], [2.492, 7.194, 0.823], [2.492, 4.316, 1.417], [4.984, 8.633, 1.417], [3.249, 5.884, 2.24], [0.757, 4.188, 2.24], [3.471, 2.878, 2.24], [0.757, 1.567, 2.24], [3.249, 8.505, 2.24], [0.979, 7.194, 2.24], [0.0, 5.755, 3.064], [2.492, 1.439, 3.064], [0.0, 2.878, 3.657], [2.492, 7.194, 3.657], [1.738, 2.751, 4.492], [4.226, 4.447, 4.493], [1.514, 5.753, 4.492], [4.23, 7.066, 4.493], [1.733, 0.129, 4.492], [4.006, 1.436, 4.491], [2.492, 4.317, 5.291], [4.984, 8.633, 5.29], [0.0, 5.755, 5.892], [2.492, 1.439, 5.89], [0.765, 1.339, 6.756], [3.257, 5.657, 6.756], [3.444, 8.627, 6.756], [3.268, 2.983, 6.757], [0.778, 7.301, 6.755], [0.953, 4.309, 6.755], [0.001, 2.878, 7.713], [2.493, 7.195, 7.714], [0.001, -0.001, 8.05], [2.494, 4.317, 8.05], [1.645, 8.492, 9.01], [4.137, 4.175, 9.011], [1.55, 2.964, 9.012], [4.042, 7.28, 9.013], [4.287, 1.492, 9.018], [1.795, 5.809, 9.019], [2.492, 1.438, 9.434], [4.985, 5.754, 9.434], [2.422, 5.759, 11.271], [4.914, 1.442, 11.271], [1.253, 3.541, 11.284], [3.745, 7.858, 11.284], [3.758, 3.635, 11.305], [1.266, 7.951, 11.305], [2.478, 1.432, 11.729], [4.97, 5.749, 11.729], [2.464, 4.33, 13.37], [4.956, 0.014, 13.37], [3.673, 6.498, 13.54], [1.181, 2.182, 13.54], [1.253, 6.514, 13.552], [3.745, 2.197, 13.552], [4.967, 4.284, 13.56], [2.475, 8.6, 13.56], [4.952, 7.218, 15.565], [2.465, 7.207, 15.647], [1.21, 0.728, 15.567], [4.958, 2.89, 15.647], [3.719, 0.732, 15.573], [2.46, 2.902, 15.564], [1.227, 5.049, 15.573], [3.703, 5.045, 15.567], [1.21, 7.934, 17.674], [3.714, 7.934, 17.68], [2.462, 1.457, 17.654], [1.222, 3.617, 17.68], [4.956, 1.45, 17.681], [3.703, 3.617, 17.674], [2.464, 5.766, 17.681], [4.954, 5.773, 17.654], [2.462, 0.021, 19.749], [4.954, 0.019, 19.762], [3.707, 2.177, 19.748], [2.462, 4.336, 19.762], [1.218, 2.177, 19.758], [4.954, 4.337, 19.749], [3.71, 6.493, 19.758], [1.215, 6.493, 19.748]]}, "structure_relaxed_in_r2scan": {"lattice_angstrom": [[4.984, 0.0, 0.0], [0.0, 8.633, 0.0], [1.196, -3.577, 36.204]], "species": ["Cu", "Cu", "Cu", "Cu", "Cu", "Cu", "Cu", "Cu", "Cu", "Cu", "Cu", "Cu", "Cu", "Cu", "Cu", "Cu", "Cu", "Cu", "Ga", "Ga", "O", "O", "O", "O", "O", "O", "Ga", "Ga", "Ga", "Ga", "O", "O", "O", "O", "O", "O", "Ga", "Ga", "Ga", "Ga", "O", "O", "O", "O", "O", "O", "Ga", "Ga", "Ga", "Ga", "O", "O", "O", "O", "O", "O", "Ga", "Ga", "Ga", "Ga", "O", "O", "O", "O", "O", "O", "Ga", "Ga", "Ga", "Ga", "O", "O", "O", "O", "O", "O", "Ga", "Ga", "Ga", "Ga", "O", "O", "O", "O", "O", "O", "Ga", "Ga", "Ga", "Ga", "O", "O", "O", "O", "O", "O", "Ga", "Ga", "Ga", "Ga", "O", "O", "O", "O", "O", "O", "Ga", "Ga", "Cu", "Cu", "Cu", "Cu", "Cu", "Cu", "Cu", "Cu", "Cu", "Cu", "Cu", "Cu", "Cu", "Cu", "Cu", "Cu", "Cu", "Cu", "Cu", "Cu", "Cu", "Cu", "Cu", "Cu", "Cu", "Cu", "Cu", "Cu", "Cu", "Cu", "Cu", "Cu", "Cu", "Cu", "Cu", "Cu", "Cu", "Cu", "Cu", "Cu"], "cartesian_positions_angstrom": [[1.257, 2.148, -14.339], [0.017, 8.618, -14.346], [2.51, 4.301, -14.346], [3.749, 6.464, -14.339], [1.273, 6.461, -14.342], [2.509, 8.61, -14.342], [0.017, 4.293, -14.342], [3.765, 2.145, -14.342], [1.251, 0.692, -12.289], [0.023, 7.182, -12.292], [2.516, 2.865, -12.292], [3.743, 5.009, -12.288], [1.268, 4.998, -12.288], [3.759, 0.682, -12.287], [2.504, 7.167, -12.149], [0.012, 2.851, -12.149], [2.503, 1.428, -10.385], [0.013, 5.744, -10.385], [2.491, 7.196, -9.688], [4.983, 2.879, -9.688], [1.704, 0.102, -8.957], [4.045, 1.426, -8.954], [4.221, 7.104, -8.962], [4.196, 4.419, -8.957], [1.729, 2.788, -8.962], [1.554, 5.743, -8.954], [4.983, -0.002, -8.105], [2.492, 4.315, -8.106], [2.491, 1.438, -7.586], [-0.0, 5.754, -7.586], [0.755, 7.311, -6.719], [3.462, 0.006, -6.718], [0.97, 4.321, -6.72], [3.245, 2.994, -6.718], [0.766, 1.315, -6.718], [3.26, 5.63, -6.718], [-0.001, 2.877, -5.896], [2.492, 7.193, -5.897], [4.985, -0.001, -5.297], [2.492, 4.317, -5.297], [1.736, 8.504, -4.48], [4.228, 1.566, -4.479], [1.513, 2.878, -4.479], [4.226, 4.188, -4.478], [1.736, 5.884, -4.479], [4.006, 7.196, -4.478], [2.492, 1.439, -3.657], [0.0, 5.755, -3.657], [0.0, 2.878, -3.064], [2.492, 7.194, -3.064], [0.757, 4.445, -2.24], [3.249, 2.75, -2.24], [0.979, 1.439, -2.24], [3.249, 0.128, -2.24], [0.757, 7.066, -2.24], [3.471, 5.755, -2.24], [2.492, 4.316, -1.417], [0.0, 0.0, -1.417], [2.492, 1.439, -0.823], [0.0, 5.755, -0.823], [4.228, 1.311, 0.0], [1.736, 3.006, 0.0], [4.005, 4.316, 0.0], [1.736, 5.627, 0.0], [4.228, 7.322, 0.0], [1.513, 8.633, 0.0], [0.0, 2.878, 0.823], [2.492, 7.194, 0.823], [2.492, 4.316, 1.417], [4.984, 8.633, 1.417], [3.249, 5.884, 2.24], [0.757, 4.188, 2.24], [3.471, 2.878, 2.24], [0.757, 1.567, 2.24], [3.249, 8.505, 2.24], [0.979, 7.194, 2.24], [0.0, 5.755, 3.064], [2.492, 1.439, 3.064], [0.0, 2.878, 3.657], [2.492, 7.194, 3.657], [1.738, 2.751, 4.478], [4.225, 4.446, 4.479], [1.513, 5.752, 4.477], [4.23, 7.068, 4.478], [1.734, 0.13, 4.479], [4.005, 1.436, 4.478], [2.492, 4.317, 5.29], [4.984, 8.633, 5.29], [0.0, 5.756, 5.892], [2.492, 1.439, 5.892], [0.76, 1.341, 6.726], [3.253, 5.657, 6.727], [3.445, 8.621, 6.726], [3.274, 2.988, 6.726], [0.781, 7.304, 6.726], [0.952, 4.306, 6.727], [0.001, 2.878, 7.716], [2.493, 7.194, 7.715], [0.0, 0.0, 8.038], [2.492, 4.316, 8.038], [1.646, 8.503, 8.972], [4.139, 4.187, 8.972], [1.557, 2.957, 8.98], [4.049, 7.274, 8.98], [4.276, 1.49, 8.982], [1.784, 5.806, 8.982], [2.492, 1.438, 9.443], [4.984, 5.754, 9.443], [2.424, 5.778, 11.312], [4.916, 1.461, 11.312], [1.247, 3.567, 11.318], [3.739, 7.884, 11.318], [3.757, 3.652, 11.337], [1.265, 7.969, 11.337], [2.474, 1.46, 11.738], [4.966, 5.777, 11.738], [2.466, 4.325, 13.405], [4.958, 0.009, 13.406], [3.673, 6.498, 13.566], [1.181, 2.181, 13.566], [1.255, 6.508, 13.571], [3.747, 2.192, 13.571], [4.967, 4.287, 13.562], [2.475, 8.603, 13.562], [4.956, 7.209, 15.59], [2.464, 7.204, 15.663], [1.212, 0.722, 15.586], [4.956, 2.887, 15.663], [3.72, 0.724, 15.592], [2.464, 2.892, 15.59], [1.228, 5.041, 15.592], [3.704, 5.038, 15.586], [1.211, 7.927, 17.7], [3.714, 7.924, 17.698], [2.463, 1.448, 17.679], [1.222, 3.608, 17.698], [4.957, 1.444, 17.696], [3.703, 3.61, 17.7], [2.464, 5.761, 17.696], [4.956, 5.765, 17.679], [2.461, 0.01, 19.774], [4.953, 0.01, 19.782], [3.708, 2.167, 19.772], [2.461, 4.326, 19.782], [1.217, 2.168, 19.779], [4.954, 4.326, 19.774], [3.709, 6.484, 19.779], [1.216, 6.484, 19.772]]}}, {"contact_face": "(100)", "contact_strains_percent": [2.4, -1.5], "area_angstrom2": 64.5, "formula": "Cu82Ga54O81", "electron_barrier_eV": 1.67, "hole_barrier_eV": 2.95, "interface_energy_J_per_m2": 1.97, "rough_electron_barriers_at_the_semiconductors_upper_and_lower_faces_from_the_field_in_its_middle_eV": [1.4, 1.94], "k_mesh": [6, 2, 1], "largest_force_eV_per_angstrom": 0.119, "relaxation_settled": true, "thickest_mixed_layer_angstrom": 0.0, "contact_atoms": 82, "contact_atoms_over_3.6_angstrom_from_the_semiconductors": 59, "structure_from_the_learned_potential": {"lattice_angstrom": [[4.984, 0.0, 0.0], [-2.492, 12.95, 0.0], [1.555, 2.902, 35.512]], "species": ["Cu", "Cu", "Cu", "Cu", "Cu", "Cu", "Cu", "Cu", "Cu", "Cu", "Cu", "Cu", "Cu", "Cu", "Cu", "Cu", "Cu", "Cu", "Cu", "Cu", "Cu", "Cu", "Ga", "Ga", "Ga", "O", "O", "O", "O", "O", "O", "O", "O", "O", "Ga", "Ga", "Ga", "Ga", "Ga", "Ga", "O", "O", "O", "O", "O", "O", "O", "O", "O", "Ga", "Ga", "Ga", "Ga", "Ga", "Ga", "O", "O", "O", "O", "O", "O", "O", "O", "O", "Ga", "Ga", "Ga", "Ga", "Ga", "Ga", "O", "O", "O", "O", "O", "O", "O", "O", "O", "Ga", "Ga", "Ga", "Ga", "Ga", "Ga", "O", "O", "O", "O", "O", "O", "O", "O", "O", "Ga", "Ga", "Ga", "Ga", "Ga", "Ga", "O", "O", "O", "O", "O", "O", "O", "O", "O", "Ga", "Ga", "Ga", "Ga", "Ga", "Ga", "O", "O", "O", "O", "O", "O", "O", "O", "O", "Ga", "Ga", "Ga", "Ga", "Ga", "Ga", "O", "O", "O", "O", "O", "O", "O", "O", "O", "Ga", "Ga", "Ga", "Ga", "Ga", "Ga", "O", "O", "O", "O", "O", "O", "O", "O", "O", "Ga", "Ga", "Ga", "Cu", "Cu", "Cu", "Cu", "Cu", "Cu", "Cu", "Cu", "Cu", "Cu", "Cu", "Cu", "Cu", "Cu", "Cu", "Cu", "Cu", "Cu", "Cu", "Cu", "Cu", "Cu", "Cu", "Cu", "Cu", "Cu", "Cu", "Cu", "Cu", "Cu", "Cu", "Cu", "Cu", "Cu", "Cu", "Cu", "Cu", "Cu", "Cu", "Cu", "Cu", "Cu", "Cu", "Cu", "Cu", "Cu", "Cu", "Cu", "Cu", "Cu", "Cu", "Cu", "Cu", "Cu", "Cu", "Cu", "Cu", "Cu", "Cu", "Cu"], "cartesian_positions_angstrom": [[0.042, 12.054, -13.723], [2.534, 12.057, -13.688], [0.036, 1.689, -13.629], [2.524, 1.722, -13.599], [0.055, 9.386, -13.569], [2.56, 9.438, -13.542], [2.564, 6.795, -13.43], [2.54, 4.326, -13.464], [0.068, 4.338, -13.467], [0.083, 6.826, -13.408], [3.759, 0.337, -11.943], [-1.146, 10.86, -11.947], [1.25, 10.823, -11.946], [1.26, 0.369, -11.935], [3.797, 2.95, -11.845], [1.254, 2.959, -11.822], [1.337, 8.189, -11.758], [-1.191, 8.146, -11.734], [3.848, 5.523, -11.599], [1.357, 5.572, -11.459], [2.55, 1.554, -10.298], [2.588, 9.808, -10.292], [0.033, 11.494, -9.694], [2.519, 7.16, -9.618], [-0.005, 2.919, -9.626], [1.556, 5.654, -9.157], [1.724, 0.092, -9.006], [-0.74, 7.149, -9.004], [1.758, 11.397, -8.977], [-0.848, 4.437, -9.032], [4.07, 1.428, -8.932], [-0.909, 10.058, -8.932], [1.716, 8.69, -8.884], [1.716, 2.774, -8.919], [-2.465, 12.931, -8.117], [-0.008, 8.618, -8.062], [2.486, 4.325, -8.109], [-0.014, 5.751, -7.785], [2.49, 10.077, -7.535], [2.506, 1.43, -7.534], [0.957, 4.343, -6.787], [0.75, 7.272, -6.765], [3.255, 5.638, -6.784], [-1.728, 11.636, -6.725], [3.473, -0.011, -6.728], [0.771, 1.306, -6.718], [0.767, 9.94, -6.701], [3.254, 2.998, -6.718], [-1.521, 8.643, -6.696], [2.477, 7.172, -5.917], [0.004, 11.506, -5.882], [0.015, 2.903, -5.906], [2.501, 4.325, -5.314], [-0.007, 8.618, -5.276], [4.985, 0.01, -5.287], [-0.752, 4.192, -4.492], [1.738, 5.88, -4.493], [-0.985, 7.184, -4.482], [1.732, 8.495, -4.483], [-0.755, 10.2, -4.476], [1.517, 11.513, -4.481], [-0.754, 12.821, -4.482], [4.228, 1.574, -4.481], [1.515, 2.886, -4.496], [0.0, 5.755, -3.657], [2.492, 10.072, -3.657], [2.492, 1.439, -3.657], [2.492, 7.194, -3.064], [0.0, 11.511, -3.064], [0.0, 2.878, -3.064], [3.249, 8.761, -2.24], [0.757, 7.066, -2.24], [3.471, 5.755, -2.24], [3.249, 0.128, -2.24], [-1.736, 11.382, -2.24], [0.979, 10.072, -2.24], [0.757, 4.445, -2.24], [3.249, 2.75, -2.24], [0.979, 1.439, -2.24], [0.0, 8.633, -1.417], [0.0, 0.0, -1.417], [2.492, 4.316, -1.417], [0.0, 5.755, -0.823], [2.492, 10.072, -0.823], [2.492, 1.439, -0.823], [1.736, 5.627, 0.0], [-0.757, 7.322, 0.0], [1.513, 8.633, 0.0], [-0.757, 9.944, 0.0], [1.736, 11.639, 0.0], [-0.979, 12.95, 0.0], [4.228, 1.311, 0.0], [1.736, 3.006, 0.0], [4.005, 4.316, 0.0], [2.492, 7.194, 0.823], [0.0, 11.511, 0.823], [0.0, 2.878, 0.823], [0.0, 8.633, 1.417], [2.492, 12.95, 1.417], [2.492, 4.316, 1.417], [0.757, 10.2, 2.24], [3.249, 8.505, 2.24], [0.979, 7.194, 2.24], [0.757, 1.567, 2.24], [0.757, 12.821, 2.24], [-1.513, 11.511, 2.24], [3.249, 5.884, 2.24], [0.757, 4.188, 2.24], [3.471, 2.878, 2.24], [2.492, 10.072, 3.064], [2.492, 1.439, 3.064], [0.0, 5.755, 3.064], [2.492, 7.194, 3.657], [0.0, 11.511, 3.657], [0.0, 2.878, 3.657], [-0.757, 7.067, 4.49], [1.734, 8.766, 4.5], [-0.977, 10.072, 4.501], [1.738, 11.384, 4.5], [1.738, 0.128, 4.497], [4.007, 1.435, 4.496], [1.738, 2.746, 4.494], [-0.758, 4.447, 4.488], [1.513, 5.756, 4.49], [-0.002, 8.629, 5.295], [2.496, 12.95, 5.291], [2.492, 4.318, 5.282], [2.489, 10.073, 5.898], [2.496, 1.442, 5.895], [0.001, 5.756, 5.89], [0.955, 4.31, 6.737], [0.77, 7.312, 6.743], [3.286, 2.994, 6.747], [3.259, 5.66, 6.747], [-1.536, 8.624, 6.759], [0.762, 1.33, 6.755], [0.766, 9.979, 6.78], [0.945, 12.942, 6.77], [-1.719, 11.618, 6.768], [2.488, 7.195, 7.693], [0.009, 2.886, 7.708], [-0.007, 11.507, 7.722], [2.503, 4.321, 8.04], [4.978, 0.01, 8.051], [-0.002, 8.629, 8.067], [1.555, 2.951, 8.954], [1.781, 5.817, 8.971], [1.654, 8.48, 8.999], [4.258, 1.511, 9.009], [-0.732, 10.113, 9.027], [4.136, 4.208, 9.031], [-0.85, 12.81, 9.022], [-0.93, 7.259, 9.028], [1.559, 11.609, 9.037], [2.474, 1.449, 9.428], [2.464, 10.06, 9.454], [0.041, 5.757, 9.466], [-0.924, 12.51, 11.173], [1.561, 12.166, 11.17], [-0.926, 7.254, 11.194], [1.583, 7.248, 11.171], [4.177, 1.824, 11.244], [4.044, 4.386, 11.241], [-0.821, 9.875, 11.292], [1.565, 4.574, 11.317], [1.653, 2.073, 11.558], [1.644, 9.726, 11.636], [0.31, 5.886, 12.951], [2.832, 5.879, 12.979], [2.895, 0.649, 13.056], [-2.085, 11.151, 13.072], [0.357, 0.665, 13.081], [0.343, 11.126, 13.097], [0.326, 8.399, 13.075], [0.322, 3.305, 13.111], [2.898, 8.378, 13.085], [2.884, 3.332, 13.135], [1.591, 4.612, 14.839], [1.598, 7.143, 14.822], [1.616, 9.753, 14.791], [1.619, 12.355, 14.886], [4.1, 1.981, 14.875], [4.093, 4.623, 14.869], [-0.888, 7.133, 14.857], [-0.881, 9.76, 14.824], [-0.872, 12.379, 14.893], [1.611, 1.99, 14.853], [2.841, 5.898, 16.635], [2.852, 8.467, 16.596], [2.86, 11.03, 16.613], [0.366, 0.693, 16.657], [0.359, 3.3, 16.633], [0.362, 5.898, 16.638], [0.368, 8.469, 16.598], [0.372, 11.03, 16.613], [2.859, 0.694, 16.659], [2.847, 3.302, 16.631], [-0.884, 7.204, 18.403], [-0.875, 9.743, 18.394], [-0.878, 12.298, 18.399], [1.606, 1.988, 18.4], [1.602, 4.629, 18.398], [1.607, 7.206, 18.408], [1.617, 9.749, 18.4], [1.614, 12.297, 18.405], [4.099, 1.987, 18.401], [4.094, 4.632, 18.392], [0.375, 8.483, 20.219], [0.366, 10.994, 20.22], [2.851, 0.641, 20.141], [2.848, 3.327, 20.106], [2.849, 5.942, 20.196], [2.864, 8.485, 20.214], [2.874, 10.998, 20.222], [0.365, 0.641, 20.142], [0.351, 3.33, 20.108], [0.355, 5.944, 20.206]]}, "structure_relaxed_in_r2scan": {"lattice_angstrom": [[4.984, 0.0, 0.0], [-2.492, 12.95, 0.0], [1.548, 2.887, 35.54]], "species": ["Cu", "Cu", "Cu", "Cu", "Cu", "Cu", "Cu", "Cu", "Cu", "Cu", "Cu", "Cu", "Cu", "Cu", "Cu", "Cu", "Cu", "Cu", "Cu", "Cu", "Cu", "Cu", "Ga", "Ga", "Ga", "O", "O", "O", "O", "O", "O", "O", "O", "O", "Ga", "Ga", "Ga", "Ga", "Ga", "Ga", "O", "O", "O", "O", "O", "O", "O", "O", "O", "Ga", "Ga", "Ga", "Ga", "Ga", "Ga", "O", "O", "O", "O", "O", "O", "O", "O", "O", "Ga", "Ga", "Ga", "Ga", "Ga", "Ga", "O", "O", "O", "O", "O", "O", "O", "O", "O", "Ga", "Ga", "Ga", "Ga", "Ga", "Ga", "O", "O", "O", "O", "O", "O", "O", "O", "O", "Ga", "Ga", "Ga", "Ga", "Ga", "Ga", "O", "O", "O", "O", "O", "O", "O", "O", "O", "Ga", "Ga", "Ga", "Ga", "Ga", "Ga", "O", "O", "O", "O", "O", "O", "O", "O", "O", "Ga", "Ga", "Ga", "Ga", "Ga", "Ga", "O", "O", "O", "O", "O", "O", "O", "O", "O", "Ga", "Ga", "Ga", "Ga", "Ga", "Ga", "O", "O", "O", "O", "O", "O", "O", "O", "O", "Ga", "Ga", "Ga", "Cu", "Cu", "Cu", "Cu", "Cu", "Cu", "Cu", "Cu", "Cu", "Cu", "Cu", "Cu", "Cu", "Cu", "Cu", "Cu", "Cu", "Cu", "Cu", "Cu", "Cu", "Cu", "Cu", "Cu", "Cu", "Cu", "Cu", "Cu", "Cu", "Cu", "Cu", "Cu", "Cu", "Cu", "Cu", "Cu", "Cu", "Cu", "Cu", "Cu", "Cu", "Cu", "Cu", "Cu", "Cu", "Cu", "Cu", "Cu", "Cu", "Cu", "Cu", "Cu", "Cu", "Cu", "Cu", "Cu", "Cu", "Cu", "Cu", "Cu"], "cartesian_positions_angstrom": [[0.046, 12.067, -13.726], [2.539, 12.068, -13.7], [0.043, 1.696, -13.645], [2.531, 1.733, -13.617], [0.057, 9.4, -13.592], [2.557, 9.456, -13.569], [2.562, 6.822, -13.475], [2.544, 4.325, -13.507], [0.067, 4.343, -13.5], [0.079, 6.855, -13.461], [3.77, 0.356, -11.95], [-1.147, 10.856, -11.954], [1.256, 10.837, -11.95], [1.271, 0.371, -11.942], [3.804, 2.968, -11.859], [1.264, 2.973, -11.842], [1.333, 8.198, -11.776], [-1.19, 8.155, -11.758], [3.829, 5.557, -11.664], [1.345, 5.6, -11.563], [2.546, 1.578, -10.313], [2.58, 9.799, -10.3], [0.024, 11.492, -9.704], [2.522, 7.143, -9.636], [-0.007, 2.924, -9.632], [1.556, 5.665, -9.089], [1.715, 0.1, -9.001], [-0.756, 7.15, -8.947], [1.745, 11.39, -8.952], [-0.847, 4.428, -8.983], [4.058, 1.43, -8.921], [-0.922, 10.057, -8.916], [1.718, 8.685, -8.88], [1.714, 2.772, -8.894], [-2.474, 12.929, -8.112], [-0.007, 8.62, -8.051], [2.485, 4.325, -8.084], [-0.011, 5.753, -7.769], [2.491, 10.073, -7.544], [2.499, 1.43, -7.544], [0.956, 4.339, -6.755], [0.75, 7.281, -6.737], [3.26, 5.633, -6.744], [-1.729, 11.633, -6.714], [3.464, -0.007, -6.717], [0.765, 1.306, -6.712], [0.771, 9.943, -6.692], [3.249, 2.987, -6.697], [-1.524, 8.649, -6.675], [2.48, 7.173, -5.911], [0.003, 11.505, -5.88], [0.011, 2.9, -5.902], [2.498, 4.323, -5.307], [-0.004, 8.618, -5.277], [4.985, 0.009, -5.292], [-0.754, 4.191, -4.479], [1.737, 5.878, -4.48], [-0.982, 7.188, -4.472], [1.731, 8.501, -4.473], [-0.755, 10.201, -4.47], [1.518, 11.514, -4.476], [-0.757, 12.821, -4.475], [4.229, 1.567, -4.473], [1.513, 2.882, -4.486], [0.0, 5.755, -3.657], [2.492, 10.072, -3.657], [2.492, 1.439, -3.657], [2.492, 7.194, -3.064], [0.0, 11.511, -3.064], [0.0, 2.878, -3.064], [3.249, 8.761, -2.24], [0.757, 7.066, -2.24], [3.471, 5.755, -2.24], [3.249, 0.128, -2.24], [-1.736, 11.382, -2.24], [0.979, 10.072, -2.24], [0.757, 4.445, -2.24], [3.249, 2.75, -2.24], [0.979, 1.439, -2.24], [0.0, 8.633, -1.417], [0.0, 0.0, -1.417], [2.492, 4.316, -1.417], [0.0, 5.755, -0.823], [2.492, 10.072, -0.823], [2.492, 1.439, -0.823], [1.736, 5.627, 0.0], [-0.757, 7.322, 0.0], [1.513, 8.633, 0.0], [-0.757, 9.944, 0.0], [1.736, 11.639, 0.0], [-0.979, 12.95, 0.0], [4.228, 1.311, 0.0], [1.736, 3.006, 0.0], [4.005, 4.316, 0.0], [2.492, 7.194, 0.823], [0.0, 11.511, 0.823], [0.0, 2.878, 0.823], [0.0, 8.633, 1.417], [2.492, 12.95, 1.417], [2.492, 4.316, 1.417], [0.757, 10.2, 2.24], [3.249, 8.505, 2.24], [0.979, 7.194, 2.24], [0.757, 1.567, 2.24], [0.757, 12.821, 2.24], [-1.513, 11.511, 2.24], [3.249, 5.884, 2.24], [0.757, 4.188, 2.24], [3.471, 2.878, 2.24], [2.492, 10.072, 3.064], [2.492, 1.439, 3.064], [0.0, 5.755, 3.064], [2.492, 7.194, 3.657], [0.0, 11.511, 3.657], [0.0, 2.878, 3.657], [-0.754, 7.072, 4.474], [1.736, 8.767, 4.486], [-0.976, 10.071, 4.489], [1.739, 11.385, 4.487], [1.735, 0.126, 4.483], [4.008, 1.433, 4.483], [1.739, 2.747, 4.478], [-0.76, 4.447, 4.47], [1.514, 5.756, 4.474], [0.001, 8.63, 5.294], [2.496, 12.95, 5.291], [2.492, 4.318, 5.275], [2.492, 10.073, 5.899], [2.497, 1.44, 5.893], [0.004, 5.757, 5.885], [0.956, 4.305, 6.7], [0.772, 7.314, 6.718], [3.291, 2.998, 6.708], [3.26, 5.663, 6.716], [-1.531, 8.619, 6.732], [0.76, 1.325, 6.725], [0.765, 9.984, 6.753], [0.942, 12.936, 6.748], [-1.719, 11.621, 6.749], [2.494, 7.196, 7.688], [0.008, 2.887, 7.699], [-0.007, 11.507, 7.726], [2.507, 4.318, 8.015], [4.977, 0.014, 8.041], [0.002, 8.626, 8.055], [1.56, 2.943, 8.894], [1.78, 5.814, 8.914], [1.662, 8.487, 8.957], [4.251, 1.514, 8.967], [-0.734, 10.112, 8.984], [4.142, 4.215, 8.984], [-0.855, 12.81, 9.013], [-0.922, 7.253, 9.01], [1.561, 11.614, 9.024], [2.475, 1.455, 9.436], [2.472, 10.06, 9.456], [0.052, 5.749, 9.474], [-0.931, 12.503, 11.182], [1.552, 12.167, 11.174], [-0.942, 7.244, 11.211], [1.567, 7.226, 11.217], [4.144, 1.849, 11.294], [4.038, 4.414, 11.281], [-0.853, 9.859, 11.349], [1.557, 4.583, 11.343], [1.625, 2.072, 11.557], [1.616, 9.718, 11.627], [0.304, 5.888, 12.978], [2.83, 5.88, 13.006], [2.878, 0.643, 13.061], [-2.106, 11.148, 13.078], [0.348, 0.662, 13.09], [0.336, 11.121, 13.107], [0.317, 8.406, 13.096], [0.319, 3.299, 13.13], [2.88, 8.384, 13.096], [2.865, 3.325, 13.14], [1.585, 4.61, 14.854], [1.59, 7.142, 14.832], [1.608, 9.756, 14.812], [1.608, 12.354, 14.895], [4.089, 1.977, 14.876], [4.085, 4.619, 14.876], [-0.899, 7.136, 14.871], [-0.893, 9.761, 14.836], [-0.884, 12.373, 14.894], [1.604, 1.982, 14.866], [2.834, 5.894, 16.641], [2.844, 8.464, 16.609], [2.854, 11.035, 16.623], [0.356, 0.693, 16.66], [0.35, 3.293, 16.637], [0.354, 5.895, 16.645], [0.358, 8.468, 16.608], [0.361, 11.031, 16.622], [2.851, 0.692, 16.664], [2.841, 3.3, 16.636], [-0.891, 7.199, 18.414], [-0.885, 9.743, 18.401], [-0.886, 12.306, 18.406], [1.6, 1.99, 18.415], [1.593, 4.62, 18.404], [1.6, 7.201, 18.412], [1.61, 9.75, 18.409], [1.606, 12.3, 18.417], [4.089, 1.986, 18.409], [4.089, 4.625, 18.398], [0.368, 8.48, 20.218], [0.355, 11.001, 20.217], [2.847, 0.647, 20.156], [2.846, 3.325, 20.125], [2.841, 5.931, 20.194], [2.855, 8.48, 20.219], [2.866, 11.004, 20.22], [0.357, 0.647, 20.152], [0.344, 3.325, 20.125], [0.352, 5.935, 20.208]]}}], "run_times": ["structure search with the learned potential PET-MAD, 5 runs (138 to 217 atoms): 769 to 1,233 s each on 16 vCPUs (AMD EPYC).", "r²SCAN relaxation in our DFT code, 4 runs (138 to 217 atoms): 236 to 2,307 s each on 16 vCPUs (AMD EPYC, Intel Xeon).", "r²SCAN single point in our DFT code (138 atoms): 682 s on 16 vCPUs (AMD EPYC).", "r²SCAN single point in our DFT code, 3 runs (138 to 217 atoms): 355 to 461 s each on 16 vCPUs (AMD EPYC, Intel Xeon)."]}